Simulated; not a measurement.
{"formula": "BaPdAuIn2", "space_group": "P4/nmm", "property": "electric field gradients and quadrupole couplings", "method": {"name": "r²SCAN", "program": "our DFT code", "known_error": "These runs use's own PAW data, which differ from the ground state's."}, "notes": ["The gradients are for atoms at rest. Vzz is the tensor's principal value of largest size. A coupling is the size of eQVzz/h, for the isotope's tabulated quadrupole moment Q (Stone, IAEA, INDC(NDS)-0833, 2021). A site's number counts its element's sites in the structure's order.", "Spin–orbit coupling is left out, which can move the gradients at and beside Au and In. In our tests it moved some heavy elements' by next to nothing, and Bi's in Bi₂Se₃ by over half."], "caution": "Some of these results are doubtful; see the notes after them.", "structure": {"origin_choice": 2, "cell": {"a": 4.823, "c": 10.995}, "sites": [["Ba", "2c", 0.25, 0.25, 0.2385], ["Pd", "2a", 0.75, 0.25, 0], ["Au", "2c", 0.25, 0.25, 0.6369], ["In", "2b", 0.75, 0.25, 0.5], ["In", "2c", 0.25, 0.25, 0.8909]], "relaxed_in": "r²SCAN", "starting_structure": "a calculated one from the Open Quantum Materials Database"}, "values": {"sites": {"Ba": {"Vzz_1e21_V_per_m2": 0.53, "asymmetry": 0.0, "isotope": "137Ba", "quadrupole_coupling_size_MHz": 3.03, "highest_NQR_line_MHz": 1.52}, "Pd": {"Vzz_1e21_V_per_m2": 7.66, "asymmetry": 0.0, "isotope": "105Pd", "quadrupole_coupling_size_MHz": 122, "highest_NQR_line_MHz": 36.7}, "Au": {"Vzz_1e21_V_per_m2": -3.58, "asymmetry": 0.0, "Vzz_axis": "along c (towards a neighbouring In)", "isotope": "197Au", "quadrupole_coupling_size_MHz": 47.3, "highest_NQR_line_MHz": 23.7}, "In1": {"Vzz_1e21_V_per_m2": -3.51, "asymmetry": 0.0, "isotope": "115In", "quadrupole_coupling_size_MHz": 65.4, "highest_NQR_line_MHz": 10.9}, "In2": {"Vzz_1e21_V_per_m2": -2.24, "asymmetry": 0.0, "isotope": "115In", "quadrupole_coupling_size_MHz": 41.9, "highest_NQR_line_MHz": 6.98}}}, "ground_state": {"method": "r²SCAN", "program": "our DFT code", "energy_above_hull_meV_per_atom": 2, "magnetic_order": "none"}, "notes_on_the_results": {"notes": ["At Au, a coarser mesh of k-points changes the gradient by 7%.", "By Löwdin's projections in our DFT code, Au's d orbitals hold 9.64 electrons, and dxy + dx²−y² − (dxz + dyz)/2 − dz² is −0.01, with z along the axis of Vzz. These counts move charge from anions to cations, so they compare only between sites with like neighbours, and to about 0.03 electron. A positive imbalance makes Vzz more positive, but uneven p orbitals, which aren't counted, often outweigh it.", "The gradient at Pd is what is left of large parts that cancel. In our repeats of gradients over 0.3 × 10²¹ V/m² that passed our other checks, our DFT code's and VASP's sizes differed by over a quarter at 3 of 36 sites of Pd.", "The gradient at Au is less sure than the known error says. Those of linear gold(I) were 11 to 38% too small, and those of square-planar gold(III) up to 1.9 mm/s off, most of all where the measured one is near zero.", "At Ba, Pd, In1 and In2, a coarser mesh of k-points may change the gradient by up to a quarter, or by 0.04 × 10²¹ V/m² where it is small."]}, "run_times": {"this_property": ["Our DFT code, r²SCAN single point with electric field gradients (10 atoms, 1,568 k-points): 45 s on 4 vCPUs (AMD EPYC).", "Our DFT code, r²SCAN single point with electric field gradients on a coarser k-mesh as a check (10 atoms, 726 k-points): 65 s on 4 vCPUs (Intel Xeon).", "Our DFT code, r²SCAN single point (10 atoms, 384 k-points): 36 s on 4 vCPUs (AMD EPYC).", "Together these used 9.7 vCPU-minutes."]}}